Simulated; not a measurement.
{"formula": "MnPS3", "space_group": "C2/m", "property": "relaxed structure and ground state", "method": {"name": "revPBE+D3", "program": "dft", "in_general": "The crystal is relaxed with density functional theory in a plane-wave PAW code, using revPBE+D3, with spin. That is revPBE, a GGA functional, with the D3(BJ) correction for dispersion forces. DFT starts from a learned potential's guess (PET-MAD or PET-OMat) where that lies near the starting structure, and from the starting structure too where the guess goes far. A few collinear magnetic orders are tried wherever a moment survives, and the relaxation keeps the starting symmetry unless such an order lowers it. All this is at 0 K, for perfectly ordered crystals, without zero-point energy, spin–orbit coupling or a Hubbard U."}, "caution": "Some of these results are doubtful; see the notes after them.", "structure": {"cell": {"a": 5.909, "b": 10.262, "c": 6.453, "beta": 107.51}, "sites": [["Mn", "4g", 0, 0.1685, 0], ["P", "4i", 0.4411, 0, 0.8215], ["S", "4i", 0.2512, 0, 0.2586], ["S", "8j", 0.2524, 0.3339, 0.2624]], "relaxed_in": "revPBE+D3", "starting_structure": "a calculated one from the Materials Project", "before_relaxation": {"space_group": "C2/m", "cell": {"a": 6.076, "b": 10.515, "c": 7.053, "beta": 106.48}, "sites": [["Mn", "4g", 0, 0.1668, 0], ["P", "4i", 0.4462, 0, 0.8378], ["S", "4i", 0.2564, 0, 0.2391], ["S", "8j", 0.2405, 0.3387, 0.2391]]}}, "values": {"volume_Å3_per_atom": 18.66, "density_g_per_cm3": 3.24, "formation_energy_eV_per_atom": -0.549, "band_gap_eV": 0.91, "least_direct_gap_eV": 1.03, "magnetic_order": "antiferromagnetic", "net_spin_moment_μB_per_formula_unit": 0.0, "largest_atomic_spin_moment_μB": 4.09}, "notes_on_the_results": {"notes": ["Relaxed MnPS₃: space group C2/m, 10 atoms in the primitive cell, 18.66 Å³ per atom, 3.24 g/cm³", "Neighbours: Mn has 6 S (2 at 2.54 and 4 at 2.55 Å) [MnS₆ octahedron, angles 84 to 96°]. P has 3 S at 2.03 Å and 1 P at 2.20 Å. S1 has 1 P at 2.03 Å and 2 Mn at 2.55 Å. S2 has 1 P at 2.03 Å and 2 Mn at 2.54 and 2.55 Å. The shortest Mn–Mn distance is 3.40 Å.", "The strongest bonds, judged by their lengths, form layers, and the shortest contact between those is P–S at 3.46 Å.", "Formation energy: −0.549 eV per atom, from antiferromagnetic γ-Mn (space group I4/mmm, not its usual form), black P (space group Cmce; measured enthalpies usually start from red P or else from white P, which lies higher) and orthorhombic S₈ (space group Fddd).", "D3's coefficients for Mn aren't steady in this crystal. As its lengths go from 85% to 102%, their change moves D3's energy by 155 meV per atom, by the program s-dftd3. In our tests of HSE06+D3, crystals in which it moved by over 8 meV per atom typically came out 2% larger in volume than in r²SCAN+rVV10, and others 3% smaller. So this cell and its energy may be false.", "Magnetism: antiferromagnetic, with no net moment. Spins are opposed in all of the Mn–Mn pairs at 3.40 Å and in all at 3.46 Å. The spins form alternating (010) layers, 1.7 to 3.5 Å apart. The moments within atomic spheres, whose radii are about 0.4 of each atom's shortest bond and so grow with it, are Mn ±4.09 μB.", "This is the lowest state found from 17 collinear starts. On the structure relaxed from parallel spins, rougher runs with fewer k-points give the states these energies in meV per Mn, by the share of Mn–Mn pairs that are opposed: this order (all at 3.41 Å, all at 3.46 Å and half at 6.47 Å), −116; half at 3.41 Å, none at 3.46 Å and 1/4 at 6.47 Å, −71; all at 3.41 Å, none at 3.46 Å and half at 6.47 Å, −70; half at 3.41 Å, none at 3.46 Å and 3/4 at 6.47 Å, −70; parallel, 0. With each relaxed and with the full k-points, this state lies 118 meV per Mn below parallel spins. The list leaves out further states, from −66 up. In the list, the state at 0 is a metal.", "Band gap (revPBE+D3): 0.91 eV, indirect, from the zone-boundary point k = (0, 1, 0) to a point near k = (0.64, 0, −0.39). The least direct gap is 1.03 eV, at a point near k = (0.16, 1, −0.13). Here k is in the reciprocal axes of the conventional cell."], "on_the_method": {"caveats": ["D3's coefficients for Mn aren't steady in this crystal. As its lengths go from 85% to 102%, their change moves D3's energy by 155 meV per atom, by the program s-dftd3. In our tests of HSE06+D3, crystals in which it moved by over 8 meV per atom typically came out 2% larger in volume than in r²SCAN+rVV10, and others 3% smaller. So this cell and its energy may be false.", "D3's coefficients change steeply with this crystal's size, which may have given it a false cell, energy, modulus or magnetic order."]}}, "run_times": {"this_calculation": ["revPBE+D3 single point, 9 runs (10 atoms, spin-polarised): from 8 s (45 k-points) to 28 s (180 k-points, light settings) on 4 vCPUs, summing to 3.4 min.", "revPBE+D3 single point, 13 runs (20 atoms, spin-polarised, light settings): from 5 s to 11 s (both of those: 96 k-points) on 16 vCPUs, summing to 91 s.", "revPBE+D3 relaxation, 5 runs (10 atoms, spin-polarised): from 10 s (200 k-points, 6 steps) to 30 s (100 k-points, 7 steps) on 16 vCPUs, summing to 88 s.", "revPBE+D3 single point with band energies, 2 runs (10 atoms, 245 k-points, spin-polarised): 19 s (bands at 37 k-points) and 26 s (bands at 217 k-points) on 16 vCPUs (Intel Xeon).", "revPBE+D3 single point with band energies (10 atoms, 245 k-points, bands at 10 k-points, spin-polarised): 36 s on 4 vCPUs (Intel Xeon).", "s-dftd3, D3 dispersion energies at several volumes (10 atoms): 1 s on 4 vCPUs (AMD EPYC).", "Together these used 76 vCPU-minutes."]}}